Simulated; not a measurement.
{"material": "amorphous SiO₂/largely crystalline HfO₂ with an oxide layer of In, at 3.6×10¹⁴ cations/cm²", "family": "thinner and thicker dipole layers between amorphous silica and largely crystalline hafnia", "design": {"dopant": "In", "codopant": null, "share": 50, "cations": 4}, "added_cations_1e14_per_cm2": {"In": 3.63}, "method": "Learned potentials made this structure. NEP89 quenched the two films, and PET-MAD relaxed them, and then, with every mass set to 25 u, melted the middle of the stack at 5000 K, held it at 3200 K for 4.5 ps, cooled it to 1400 K in 9 ps and then to 100 K, and relaxed it. r²SCAN at 500 eV (PAW, Γ point, dipole correction) then relaxed it for up to 12 steps, towards 0.12 eV/Å. Atoms tagged 0 stayed where the potentials put them, and those tagged 2 moved as one body. The undoped stacks' and crystalline oxides' values were calculated beforehand in the DFT code, with the same PAW files. A threshold shift is the vacuum step of a blank, which is the same stack with a layer of HfO₂, less this stack's. The blank's layer has as many cations as this one. What HSE06 adds to the blank is taken from a blank with eight. No cell was tested for whether bonds still join the silica to the hafnia.", "check_against_measurements": "At this dose the method failed its check. With La, Al and Y, mean shifts from the blank were 0.165 V off, where predicting no shift gives 0.166, though the three came out in the measured order. From the stack with no layer, which wasn't the check's zero, they were 0.05 V off. The measured values were interpolated or scaled from other doses, and the other elements and quantities are unchecked at this one. No measured shift was compared for In.", "limits": "There is no silicon channel, gate metal or fixed charge, and the layer was put at the interface by hand. The potentials have no explicit long-range electrostatics. PET-MAD's energies favour large dipoles more than r²SCAN's do, so it probably exaggerates differences between layers. The slab's free faces can set its gap. The melt's height is fixed by an assumed volume for each oxide, which the added thickness mostly repeats.", "note": "This is one small glass. Its step scatters from glass to glass by 0.6 to 1.2 V, depending on the layer, so only the mean of many is a prediction. A state's shares are as the DFT code divides it among the atoms, and another division would give other shares.", "zero_of_the_shifts": "The blank only adds HfO₂ to HfO₂, which should shift nothing, yet its vacuum step lies 0.21 ± 0.05 V from that of the stack with no layer, for an unknown cause. So the zero of these shifts is unsure by about that much, and those from the blank were mostly more negative than the measured ones. This layer's mean shift is negative from the blank and positive from the stack with no layer, so the calculation doesn't show which way it moves a threshold.", "threshold_shift_of_all_cells_V": {"mean": -0.152, "standard_error": 0.062, "cells": 127, "mean_from_the_stack_with_no_layer": 0.06}, "r2SCAN": {"vacuum_step_hafnia_less_silica_eV": -2.341, "slab_gap_eV": 3.378, "highest_filled_state_shares": {"O": 0.96, "Si": 0.02, "Hf": 0.01, "In": 0.01}, "lowest_empty_state_shares": {"O": 0.52, "Si": 0.01, "Hf": 0.13, "In": 0.34}, "threshold_shift_V": 0.386, "largest_force_left_eV_per_angstrom": 0.12, "dopants": {"In": {"effective_coordination_number": 4.47, "oxygen_bond_angstrom": 2.103, "share_of_its_oxygens_on_Si": 0.24, "share_of_its_oxygens_on_Hf": 0.88}}, "Si_O_Si_bridges": 44, "oxygens_on_one_Si": 8, "O_O_bonds": 0}, "structure_from_the_learned_potentials": {"cell_angstrom": [10.5, 10.5, 28.0], "elements": "O O O O O Si O Si O O O O Si O Si O Si O Si O O O O Si O Si Si Si O Si O O O Si O Si Si O Si Si O O Si O O Si O Si O O O O O O O Si Si O O O O Si O O O O O O Si O O Si O O O O Hf O Hf Hf Hf Hf O O O O O O O Hf O O O O O O Hf O Hf Hf O O O O O O Hf O O O O Hf O Hf O O O Hf O Hf O O O O Hf O O O O O Hf Hf Hf O O Hf Hf O O Hf O Hf Hf Hf O O O In In O O In In O", "tags": "1110100010101001100111111110100100011111110100100011001110100000010000101121112222212122212111212212111121221121212122222211221222121111121121121111111111", "positions_angstrom": [[3.85, 1.993, 10.369], [2.653, 7.699, 10.098], [6.448, 4.811, 11.676], [7.817, 4.798, 8.169], [0.527, 4.551, 12.136], [1.522, 1.25, 6.418], [5.402, 3.393, 7.912], [4.64, 0.647, 6.55], [6.099, 10.198, 13.36], [2.52, 8.545, 5.598], [4.642, 4.871, 9.844], [1.077, 5.396, 6.899], [4.403, 0.624, 9.661], [9.558, 6.74, 8.13], [8.636, 4.002, 7.013], [9.454, 1.043, 9.516], [3.518, 7.46, 11.496], [3.071, 0.876, 6.304], [10.462, 2.067, 8.772], [3.525, 8.852, 12.315], [1.034, 9.031, 13.651], [7.212, 6.424, 9.794], [4.224, 3.618, 12.414], [10.126, 5.832, 11.757], [9.821, 2.083, 11.918], [0.037, 8.776, 12.408], [6.44, 0.593, 12.013], [1.106, 8.886, 6.316], [6.42, 2.194, 12.325], [4.436, 5.568, 5.917], [0.708, 10.421, 5.856], [0.644, 3.019, 9.901], [4.964, 9.688, 5.916], [10.241, 6.297, 6.711], [1.336, 2.779, 5.813], [8.796, 7.237, 13.857], [5.836, 3.681, 12.671], [7.959, 0.245, 11.586], [3.468, 2.258, 11.961], [9.403, 0.721, 11.118], [5.062, 7.084, 11.096], [9.542, 5.386, 10.324], [2.011, 4.146, 6.445], [10.472, 10.01, 11.378], [1.316, 8.785, 7.942], [4.153, 4.334, 8.397], [3.869, 1.088, 12.979], [5.995, 3.208, 6.388], [0.04, 7.7, 5.933], [4.352, 5.691, 7.538], [0.308, 7.314, 11.705], [9.838, 7.276, 15.114], [7.597, 3.036, 6.282], [9.241, 5.176, 6.044], [3.086, 10.182, 9.527], [0.574, 3.049, 11.518], [5.86, 5.802, 10.52], [9.753, 3.099, 7.754], [9.028, 8.62, 13.049], [5.626, 4.54, 5.523], [3.855, 8.33, 7.837], [4.02, 8.399, 6.207], [4.667, 7.1, 5.471], [5.421, 1.825, 5.784], [1.115, 1.322, 7.963], [5.553, 0.143, 10.713], [2.792, 3.655, 7.798], [5.012, 0.698, 8.134], [2.661, 8.774, 8.86], [3.067, 4.83, 5.403], [1.888, 2.393, 12.116], [8.626, 5.834, 9.099], [5.184, 0.029, 16.052], [8.062, 2.542, 17.694], [2.204, 1.976, 22.596], [3.541, 1.862, 16.938], [3.597, 10.258, 17.536], [7.577, 5.295, 16.669], [7.454, 8.374, 22.168], [2.202, 5.788, 21.073], [0.454, 8.375, 22.171], [0.454, 3.124, 22.171], [7.454, 6.901, 20.78], [10.154, 9.524, 16.769], [0.453, 9.626, 20.586], [9.477, 0.249, 18.929], [0.454, 1.652, 20.781], [5.705, 7.229, 22.595], [0.454, 4.376, 20.588], [6.579, 9.264, 15.195], [9.202, 9.668, 22.542], [4.692, 8.448, 18.04], [2.39, 6.02, 18.924], [2.082, 8.781, 17.791], [9.203, 1.976, 22.594], [7.103, 8.133, 16.886], [3.954, 8.374, 22.172], [7.453, 1.651, 20.78], [3.748, 2.545, 18.828], [5.703, 5.788, 21.073], [0.306, 6.998, 17.722], [7.738, 0.384, 16.01], [6.08, 6.136, 18.918], [2.409, 3.787, 14.771], [2.203, 7.227, 22.597], [8.725, 8.049, 18.817], [5.703, 0.538, 21.07], [9.204, 7.227, 22.596], [5.266, 0.673, 18.78], [4.315, 5.776, 16.191], [3.952, 4.374, 20.59], [1.759, 2.925, 16.329], [7.453, 9.625, 20.585], [3.921, 9.854, 13.915], [3.952, 9.624, 20.587], [5.532, 3.349, 18.193], [2.201, 9.669, 22.545], [2.203, 0.539, 21.071], [0.454, 6.902, 20.782], [9.204, 0.539, 21.07], [5.703, 1.978, 22.595], [5.703, 4.42, 22.547], [2.665, 9.956, 15.582], [9.123, 5.284, 18.95], [7.453, 3.123, 22.171], [3.954, 1.652, 20.782], [0.316, 4.324, 16.699], [3.953, 6.9, 20.784], [7.451, 4.375, 20.588], [2.2, 4.418, 22.548], [7.324, 4.322, 18.402], [9.204, 5.788, 21.072], [6.659, 8.061, 18.812], [0.374, 1.576, 16.102], [4.899, 8.295, 14.837], [1.09, 8.655, 15.611], [3.339, 7.027, 17.483], [9.203, 4.417, 22.544], [2.498, 0.757, 18.976], [9.311, 0.977, 17.071], [5.704, 9.669, 22.544], [0.607, 5.059, 18.423], [0.041, 8.893, 18.654], [3.954, 3.123, 22.172], [2.926, 6.315, 12.467], [2.213, 7.035, 15.738], [6.088, 4.114, 14.195], [2.981, 5.626, 14.337], [8.9, 6.847, 16.946], [8.991, 5.943, 12.921], [7.293, 7.322, 14.418], [6.124, 5.819, 15.279], [6.209, 1.553, 17.082], [2.1, 3.526, 18.345]]}, "structure_after_r2SCAN": {"cell_angstrom": [10.5, 10.5, 28.0], "elements": "O O O O O Si O Si O O O O Si O Si O Si O Si O O O O Si O Si Si Si O Si O O O Si O Si Si O Si Si O O Si O O Si O Si O O O O O O O Si Si O O O O Si O O O O O O Si O O Si O O O O Hf O Hf Hf Hf Hf O O O O O O O Hf O O O O O O Hf O Hf Hf O O O O O O Hf O O O O Hf O Hf O O O Hf O Hf O O O O Hf O O O O O Hf Hf Hf O O Hf Hf O O Hf O Hf Hf Hf O O O In In O O In In O", "tags": "1110100010101001100111111110100100011111110100100011001110100000010000101121112222212122212111212212111121221121212122222211221222121111121121121111111111", "positions_angstrom": [[3.879, 1.969, 10.369], [2.651, 7.656, 10.048], [6.429, 4.75, 11.675], [7.817, 4.798, 8.169], [0.56, 4.461, 12.119], [1.522, 1.25, 6.418], [5.402, 3.393, 7.912], [4.64, 0.647, 6.55], [6.081, 10.067, 13.252], [2.52, 8.545, 5.598], [4.644, 4.859, 9.846], [1.077, 5.396, 6.899], [4.396, 0.6, 9.64], [9.558, 6.74, 8.13], [8.636, 4.002, 7.013], [9.426, 1.049, 9.481], [3.502, 7.4, 11.438], [3.071, 0.876, 6.304], [10.462, 2.067, 8.772], [3.46, 8.782, 12.265], [0.94, 8.902, 13.521], [7.241, 6.403, 9.845], [4.205, 3.563, 12.421], [10.145, 5.706, 11.659], [9.836, 1.981, 11.911], [-0.02, 8.659, 12.255], [6.432, 0.503, 11.942], [1.106, 8.886, 6.316], [6.39, 2.103, 12.251], [4.436, 5.568, 5.917], [0.708, 10.421, 5.856], [0.667, 2.971, 9.912], [4.964, 9.688, 5.916], [10.241, 6.297, 6.711], [1.336, 2.779, 5.813], [8.729, 7.097, 13.667], [5.831, 3.586, 12.637], [7.957, 0.181, 11.532], [3.474, 2.188, 11.954], [9.396, 0.658, 11.059], [5.07, 7.058, 11.1], [9.572, 5.242, 10.236], [2.011, 4.146, 6.445], [10.444, 9.918, 11.256], [1.316, 8.785, 7.942], [4.153, 4.334, 8.397], [3.891, 1.016, 12.96], [5.995, 3.208, 6.388], [0.04, 7.7, 5.933], [4.352, 5.691, 7.538], [0.285, 7.201, 11.568], [9.738, 7.147, 14.946], [7.597, 3.036, 6.282], [9.241, 5.176, 6.044], [3.065, 10.179, 9.536], [0.588, 2.949, 11.521], [5.868, 5.77, 10.53], [9.753, 3.099, 7.754], [8.958, 8.476, 12.856], [5.626, 4.54, 5.523], [3.855, 8.33, 7.837], [4.02, 8.399, 6.207], [4.667, 7.1, 5.471], [5.421, 1.825, 5.784], [1.115, 1.322, 7.963], [5.541, 0.06, 10.658], [2.792, 3.655, 7.798], [5.012, 0.698, 8.134], [2.661, 8.774, 8.86], [3.067, 4.83, 5.403], [1.891, 2.265, 12.1], [8.626, 5.834, 9.099], [5.069, -0.15, 15.853], [7.934, 2.363, 17.498], [2.07, 1.782, 22.387], [3.434, 1.684, 16.754], [3.487, 10.064, 17.372], [7.449, 5.12, 16.484], [7.32, 8.18, 21.96], [2.068, 5.594, 20.865], [0.319, 8.181, 21.963], [0.32, 2.93, 21.962], [7.32, 6.707, 20.572], [10.044, 9.358, 16.591], [0.319, 9.432, 20.378], [9.346, 0.074, 18.738], [0.32, 1.458, 20.573], [5.57, 7.035, 22.386], [0.32, 4.181, 20.38], [6.536, 9.08, 15.02], [9.067, 9.474, 22.334], [4.6, 8.262, 17.853], [2.273, 5.818, 18.721], [1.981, 8.578, 17.622], [9.068, 1.782, 22.386], [7.014, 7.918, 16.699], [3.82, 8.18, 21.964], [7.318, 1.457, 20.572], [3.625, 2.376, 18.632], [5.568, 5.593, 20.864], [0.199, 6.818, 17.532], [7.609, 0.187, 15.85], [5.944, 5.946, 18.722], [2.324, 3.59, 14.618], [2.069, 7.033, 22.389], [8.62, 7.85, 18.638], [5.568, 0.344, 20.862], [9.069, 7.033, 22.388], [5.151, 0.51, 18.586], [4.201, 5.571, 16.032], [3.817, 4.18, 20.381], [1.626, 2.724, 16.143], [7.319, 9.431, 20.376], [3.879, 9.763, 13.86], [3.817, 9.43, 20.379], [5.398, 3.19, 17.984], [2.067, 9.475, 22.337], [2.068, 0.345, 20.863], [0.319, 6.708, 20.573], [9.069, 0.345, 20.861], [5.569, 1.784, 22.387], [5.568, 4.225, 22.339], [2.553, 9.801, 15.452], [8.999, 5.092, 18.747], [7.319, 2.929, 21.963], [3.819, 1.458, 20.574], [0.206, 4.154, 16.483], [3.819, 6.706, 20.576], [7.317, 4.18, 20.379], [2.066, 4.224, 22.339], [7.201, 4.135, 18.19], [9.069, 5.594, 20.864], [6.549, 7.864, 18.611], [0.236, 1.386, 15.895], [4.842, 8.112, 14.71], [0.992, 8.468, 15.448], [3.238, 6.835, 17.305], [9.068, 4.223, 22.336], [2.368, 0.576, 18.775], [9.186, 0.796, 16.878], [5.57, 9.475, 22.336], [0.489, 4.867, 18.211], [-0.078, 8.711, 18.452], [3.819, 2.929, 21.964], [2.888, 6.219, 12.344], [2.116, 6.848, 15.561], [6.105, 3.957, 14.171], [2.879, 5.422, 14.157], [8.803, 6.634, 16.757], [8.963, 5.795, 12.771], [7.219, 7.181, 14.201], [6.002, 5.752, 15.114], [6.054, 1.412, 16.853], [1.957, 3.321, 18.157]]}, "run_times": ["melt and quench of 2 cells with the learned potential PET-MAD, 64 runs (154 atoms): 1,990 to 5,156 s each on 4 vCPUs (AMD EPYC, Intel Xeon).", "r²SCAN relaxation, 127 runs (154 atoms): 94 to 569 s each on 16 vCPUs (AMD EPYC, Intel Xeon).", "HSE06 single point, 4 runs (154 atoms): 332 to 412 s each on 16 vCPUs (AMD EPYC)."]}